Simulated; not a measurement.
{"formula": "Ba7AuBi2O2", "space_group": "I4/mmm", "property": "Mössbauer parameters", "of": {"nucleus": "197Au"}, "method": {"name": "r²SCAN+rVV10", "program": "dft", "known_error": "Those of linear gold(I) were 11 to 38% too small, and those of square-planar gold(III) up to 1.9 mm/s off, most of all where the measured one is near zero. These runs use the DFT code's usual PAW data, as the ground state did."}, "notes": ["The hyperfine field rests on the calculated magnetic order, leaves out its orbital and dipolar parts, which can be as large, and isn't given as a value. It has hardly been tested at this nucleus, and may be several times off.", "Spin–orbit coupling is left out, which can move the gradients at and beside Au and Bi. In our tests it moved some heavy elements' by next to nothing, and Bi's in Bi₂Se₃ by over half.", "The gradients are those of the magnetic state, whose order, uneven filling of the orbitals or slight distortion can give a site a gradient or an asymmetry that the structure's symmetry forbids.", "The line was fitted to shifts from −1.47 to +2.45 mm/s, so one outside that range may be further off.", "The remaining notes are on the crystal's structure and ground state.", "r²SCAN+rVV10 can give a metal moments that are too large, or that the real one lacks, and can choose the wrong order."], "caution": "The crystal's structure or ground state is in some doubt; see the notes after the results.", "values": {"sites": {"Au": {"isomer_shift_mm_per_s": null, "quadrupole_splitting_mm_per_s": 0.26, "Vzz_1e21_V_per_m2": 2.31, "asymmetry": 0.59, "Vzz_axis": "at right angles to c", "contact_hyperfine_field_T": null}}}, "structure": {"cell": {"a": 5.321, "c": 28.943}, "sites": [["Ba", "2a", 0, 0, 0], ["Ba", "4e", 0, 0, 0.1984], ["Ba", "8g", 0, 0.5, 0.0918], ["Au", "2b", 0, 0, 0.5], ["Bi", "4e", 0, 0, 0.3214], ["O", "4e", 0, 0, 0.0944]], "relaxed_in": "r²SCAN+rVV10", "starting_structure": "a calculated one from the Alexandria database"}, "ground_state": {"method": "r²SCAN+rVV10", "program": "dft", "energy_above_hull_meV_per_atom": 48, "magnetic_order": "antiferromagnetic"}, "notes_on_the_results": {"notes": ["The parameters are for atoms at rest. Velocities are for the γ ray of 77.3 keV. The splitting has the sign of eQVzz, for the ground level's tabulated quadrupole moment Q of +547 mb (Stone, IAEA, INDC(NDS)-0833, 2021).", "At Au the isomer shift comes out as +4.94 mm/s.", "At Au the calculation gives a contact hyperfine field of size 160.6 T.", "By Löwdin's projections in the DFT code, Au's d orbitals hold 9.68 electrons, and dxy + dx²−y² − (dxz + dyz)/2 − dz² is 0.00, with z along the axis of Vzz. These counts move charge from anions to cations, so they compare only between sites with like neighbours, and to about 0.03 electron. A positive imbalance makes Vzz more positive, but uneven p orbitals, which aren't counted, often outweigh it.", "The isomer shift is against a source in Pt, from the density at the nucleus by a straight line that is fitted to the measured shifts of 12 sites. It misses those by nearly a fifth of their range, so the shift isn't given as a value.", "The remaining notes are on the crystal's structure and ground state.", "The ground state's bands, in r²SCAN+rVV10, touch or overlap only slightly, and that functional can close a real gap.", "The ground state leaves out spin–orbit coupling, which would change its few states at the Fermi level."]}, "run_times": {"this_property": ["r²SCAN+rVV10 single point with electric field gradients (24 atoms, 240 k-points, spin-polarised): 5.1 min on 16 vCPUs (Intel Xeon).", "r²SCAN+rVV10 single point with electric field gradients on a coarser k-mesh as a check (24 atoms, 144 k-points, spin-polarised): 3.0 min on 16 vCPUs (Intel Xeon).", "r²SCAN+rVV10 single point (24 atoms, 144 k-points, spin-polarised): 2.8 min on 16 vCPUs (AMD EPYC).", "Together these used 2.9 vCPU-hours."]}}